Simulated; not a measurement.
{"formula": "Sc3IrAg", "space_group": "Cmcm", "property": "electric field gradients and quadrupole couplings", "method": {"name": "r²SCAN", "program": "dft", "known_error": "These runs use the DFT code's usual PAW data, as the ground state did."}, "notes": ["The gradients are for atoms at rest. Vzz is the tensor's principal value of largest size. A coupling is the size of eQVzz/h, for the isotope's tabulated quadrupole moment Q (Stone, IAEA, INDC(NDS)-0833, 2021). A site's number counts its element's sites in the structure's order.", "Spin–orbit coupling is left out, which can move the gradients at and beside Ir. In our tests it moved some heavy elements' by next to nothing, and Bi's in Bi₂Se₃ by over half.", "The gradients are those of the magnetic state, whose order, uneven filling of the orbitals or slight distortion can give a site a gradient or an asymmetry that the structure's symmetry forbids. Where it makes a site's atoms differ, the largest is given. An NQR line leaves out the hyperfine field of that order, which would split it.", "The remaining notes are on the crystal's structure and ground state.", "r²SCAN can give a metal moments that are too large, or that the real one lacks, and can choose the wrong order."], "caution": "Some of these results are doubtful; see the notes after them.", "values": {"sites": {"Sc1": {"Vzz_1e21_V_per_m2": -1.64, "asymmetry": 0.47, "isotope": "45Sc", "quadrupole_coupling_size_MHz": 8.73, "highest_NQR_line_MHz": 1.83}, "Sc2": {"Vzz_1e21_V_per_m2": 0.64, "asymmetry": 0.05, "isotope": "45Sc", "quadrupole_coupling_size_MHz": 3.43, "highest_NQR_line_MHz": 0.735}, "Sc3": {"Vzz_1e21_V_per_m2": -1.47, "asymmetry": 0.31, "isotope": "45Sc", "quadrupole_coupling_size_MHz": 7.85, "highest_NQR_line_MHz": 1.67}, "Ir": {"Vzz_1e21_V_per_m2": -5.39, "asymmetry": 0.06, "Vzz_axis": "along b", "isotope": "191Ir", "quadrupole_coupling_size_MHz": 106, "highest_NQR_line_MHz": 53.2}, "Ag": {"Vzz_1e21_V_per_m2": -2.28, "asymmetry": 0.02}}}, "structure": {"cell": {"a": 4.708, "b": 17.388, "c": 4.713}, "sites": [["Sc", "4c", 0, 0.0642, 0.25], ["Sc", "4c", 0, 0.25, 0.25], ["Sc", "4c", 0, 0.4354, 0.25], ["Ir", "4c", 0, 0.8433, 0.25], ["Ag", "4c", 0, 0.6558, 0.25]], "relaxed_in": "r²SCAN", "starting_structure": "a calculated one from the Alexandria database"}, "ground_state": {"method": "r²SCAN", "program": "dft", "energy_above_hull_meV_per_atom": 84, "magnetic_order": "ferromagnetic", "kind_of_order_is_decided_in_this_method": false}, "notes_on_the_results": {"notes": ["By Löwdin's projections in the DFT code, Ir's d orbitals hold 8.18 electrons, and dxy + dx²−y² − (dxz + dyz)/2 − dz² is 0.00, with z along the axis of Vzz. These counts move charge from anions to cations, so they compare only between sites with like neighbours, and to about 0.03 electron. A positive imbalance makes Vzz more positive, but uneven p orbitals, which aren't counted, often outweigh it.", "The gradient at Ir is less sure than the known error says.", "At Sc1, Sc2, Sc3 and Ag, a coarser mesh of k-points may change the gradient by up to a quarter, or by 0.04 × 10²¹ V/m² where it is small.", "The remaining notes are on the crystal's structure and ground state.", "The magnetic order is undecided, since the lowest states are too close to rank with confidence."]}, "run_times": {"this_property": ["r²SCAN single point with electric field gradients (10 atoms, 2,240 k-points, spin-polarised): 1.7 min on 16 vCPUs (Intel Xeon).", "r²SCAN single point with electric field gradients on a coarser k-mesh as a check (10 atoms, 1,080 k-points, spin-polarised): 2.4 min on 16 vCPUs (Intel Xeon).", "r²SCAN single point (10 atoms, 576 k-points, spin-polarised): 82 s on 16 vCPUs (Intel Xeon).", "Together these used 87 vCPU-minutes."]}}